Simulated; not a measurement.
{"formula": "Dy2Co3Ge5", "space_group": "C2/c", "property": "electric field gradients and quadrupole couplings", "method": {"name": "r²SCAN", "program": "our DFT code", "known_error": "In our tests on 74 crystals, none a known magnet or with a U, 83 quadrupole couplings lay typically 10% from the measured ones, but small ones can be far off, and in four salts with nearly degenerate d orbitals Fe's Mössbauer splittings were mostly 1.6 to 3 times too large."}, "notes": ["The gradients are for atoms at rest. Vzz is the tensor's principal value of largest size. A coupling is the size of eQVzz/h, for the isotope's tabulated quadrupole moment Q (Stone, IAEA, INDC(NDS)-0833, 2021). A site's number counts its element's sites in the structure's order.", "The gradients are those of the magnetic state, whose order, uneven filling of the orbitals or slight distortion can give a site a gradient or an asymmetry that the structure's symmetry forbids. Where it makes a site's atoms differ, the largest is given. An NQR line leaves out the hyperfine field of that order, which would split it.", "In our tests on five metals of lanthanides with 4f in the core, each relaxed in both codes, our DFT code's and VASP's gradients at atoms other than the lanthanide and Pt differed by up to a quarter, and small ones and their asymmetries by more.", "Any hyperfine field from the 4f moments of Dy is left out.", "The remaining notes are on the crystal's structure and ground state.", "Dy is calculated as trivalent, with its 4f electrons held in the core, so their moment and levels are left out. Its PAW file is pslibrary's, regenerated with an added f projector that was set by agreement with VASP.", "r²SCAN can give a metal moments that are too large, or that the real one lacks, and can choose the wrong order."], "caution": "Some of these results are doubtful; see the notes after them.", "values": {"sites": {"Dy": {"Vzz_1e21_V_per_m2": null}, "Co1": {"Vzz_1e21_V_per_m2": 3.85, "asymmetry": 0.6, "Vzz_axis": "along b (towards a neighbouring Ge)", "isotope": "59Co", "quadrupole_coupling_size_MHz": 39.1, "highest_NQR_line_MHz": 8.07}, "Co2": {"Vzz_1e21_V_per_m2": -3.23, "asymmetry": 0.04, "Vzz_axis": "at 28° to its shortest bond (to Ge)", "isotope": "59Co", "quadrupole_coupling_size_MHz": 32.8, "highest_NQR_line_MHz": 7.02}, "Ge1": {"Vzz_1e21_V_per_m2": -5.91, "asymmetry": 0.89, "isotope": "73Ge", "quadrupole_coupling_size_MHz": 28.0, "highest_NQR_line_MHz": 4.35}, "Ge2": {"Vzz_1e21_V_per_m2": -8.65, "asymmetry": 0.32, "isotope": "73Ge", "quadrupole_coupling_size_MHz": 41.0, "highest_NQR_line_MHz": 6.77}, "Ge3": {"Vzz_1e21_V_per_m2": 12.8, "asymmetry": 0.15, "isotope": "73Ge", "quadrupole_coupling_size_MHz": 60.7, "highest_NQR_line_MHz": 10.1}, "Ge4": {"Vzz_1e21_V_per_m2": -12.6, "asymmetry": 0.31, "isotope": "73Ge", "quadrupole_coupling_size_MHz": 59.6, "highest_NQR_line_MHz": 9.86}}}, "structure": {"cell": {"a": 11.025, "b": 11.672, "c": 5.729, "beta": 119.84}, "sites": [["Dy", "8f", 0.2344, 0.1371, 0.233], ["Co", "4e", 0, 0.5039, 0.25], ["Co", "8f", 0.1022, 0.1394, 0.6169], ["Ge", "4e", 0, 0.0066, 0.25], ["Ge", "4e", 0, 0.2688, 0.25], ["Ge", "4e", 0, 0.7208, 0.25], ["Ge", "8f", 0.1656, 0.406, 0.1698]], "relaxed_in": "r²SCAN", "starting_structure": "a calculated one from the Materials Project"}, "ground_state": {"method": "r²SCAN", "program": "our DFT code", "energy_above_hull_meV_per_atom": 0, "magnetic_order_without_4f_moments": "ferromagnetic"}, "notes_on_the_results": {"notes": ["In 10²¹ V/m², Vzz comes out as −2.44 (asymmetry 0.17) at Dy. That isn't given as a value, since the 4f electrons are frozen as a round shell, which leaves out their own gradient.", "By Löwdin's projections, Co1's d orbitals hold 7.96 electrons, and dxy + dx²−y² − (dxz + dyz)/2 − dz² is +0.09, with z along the axis of Vzz; Co2's d orbitals hold 8.03 electrons, and dxy + dx²−y² − (dxz + dyz)/2 − dz² is −0.12, with z along the axis of Vzz. These counts move charge from anions to cations, so they compare only between sites with like neighbours, and to about 0.03 electron. A positive imbalance makes Vzz more positive, but uneven p orbitals, which aren't counted, often outweigh it.", "At Ge1, Ge2, Ge3 and Ge4, a coarser mesh of k-points may change the gradient by up to a quarter, or by 0.04 × 10²¹ V/m² where it is small.", "Where the asymmetry is near 1, Vzz's sign and axis say little."]}, "run_times": {"this_property": ["Our DFT code, r²SCAN single point with electric field gradients, 2 runs (20 atoms, spin-polarised): 2.8 min (288 k-points) and 5.2 min (660 k-points) on 16 vCPUs (AMD EPYC).", "Our DFT code, r²SCAN single point (20 atoms, 384 k-points, spin-polarised): 3.5 min on 16 vCPUs (AMD EPYC).", "Together these used 3.1 vCPU-hours."]}}